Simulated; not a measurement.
{"formula": "Hf2Nb4C3P3", "space_group": "C2/c", "property": "electric field gradients and quadrupole couplings", "method": {"name": "r²SCAN", "program": "dft", "known_error": "In our tests on 74 crystals, 83 quadrupole couplings of various elements lay typically 10% from the measured ones, and within 25% four times in five, though small ones can be far off."}, "notes": ["The gradients are for atoms at rest. Vzz is the tensor's principal value of largest size. A coupling is the size of eQVzz/h, for the isotope's tabulated quadrupole moment Q (Stone, IAEA, INDC(NDS)-0833, 2021). A site's number counts its element's sites in the structure's order.", "Spin–orbit coupling is left out, which can move the gradients at and beside Hf. In our tests it moved some heavy elements' by next to nothing, and Bi's in Bi₂Se₃ by over half."], "structure": {"cell": {"a": 9.993, "b": 5.778, "c": 12.169, "beta": 105.87}, "sites": [["Hf", "8f", 0.048, 0.0829, 0.8949], ["Nb", "8f", 0.1162, 0.4164, 0.0989], ["Nb", "8f", 0.2173, 0.4167, 0.4011], ["C", "4c", 0.25, 0.25, 0], ["C", "8f", 0.0829, 0.2486, 0.5], ["P", "4e", 0, 0.5749, 0.25], ["P", "8f", 0.1711, 0.088, 0.25]], "relaxed_in": "r²SCAN", "starting_structure": "a calculated one from the Open Quantum Materials Database"}, "values": {"sites": {"Hf": {"Vzz_1e21_V_per_m2": -6.67, "asymmetry": 0.2, "isotope": "177Hf", "quadrupole_coupling_size_MHz": 543, "highest_NQR_line_MHz": 116}, "Nb1": {"Vzz_1e21_V_per_m2": -0.88, "asymmetry": 0.24, "Vzz_axis": "along b", "isotope": "93Nb", "quadrupole_coupling_size_MHz": 6.79, "highest_NQR_line_MHz": 1.13}, "Nb2": {"Vzz_1e21_V_per_m2": -0.96, "asymmetry": 0.37, "Vzz_axis": "at 66° to its shortest bond (to C)", "isotope": "93Nb", "quadrupole_coupling_size_MHz": 7.42, "highest_NQR_line_MHz": 1.22}, "C1": {"Vzz_1e21_V_per_m2": 0.3, "asymmetry": 0.31}, "C2": {"Vzz_1e21_V_per_m2": 0.33, "asymmetry": 0.24}, "P1": {"Vzz_1e21_V_per_m2": 2.03, "asymmetry": 0.1}, "P2": {"Vzz_1e21_V_per_m2": 2.1, "asymmetry": 0.17}}}, "ground_state": {"method": "r²SCAN", "program": "dft", "energy_above_hull_meV_per_atom": 18, "magnetic_order": "none"}, "notes_on_the_results": {"notes": ["By Löwdin's projections, Nb1's d orbitals hold 4.12 electrons, and dxy + dx²−y² − (dxz + dyz)/2 − dz² is −0.04, with z along the axis of Vzz; Nb2's d orbitals hold 4.12 electrons, and dxy + dx²−y² − (dxz + dyz)/2 − dz² is −0.05, with z along the axis of Vzz. These counts move charge from anions to cations, so they compare only between sites with like neighbours, and to about 0.03 electron. A positive imbalance makes Vzz more positive, but uneven p orbitals, which aren't counted, often outweigh it.", "At Hf, C1, C2, P1 and P2, a coarser mesh of k-points may change the gradient by up to a quarter, or by 0.04 × 10²¹ V/m² where it is small."]}, "run_times": {"this_property": ["r²SCAN single point with electric field gradients, 2 runs (24 atoms): 35 s (605 k-points) and 38 s (288 k-points) on 16 vCPUs.", "r²SCAN single point (24 atoms, 288 k-points): 44 s on 16 vCPUs (Intel Xeon).", "Together these used 31 vCPU-minutes."]}}